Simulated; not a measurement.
{"material": "amorphous SiO₂/largely crystalline HfO₂ with an oxide layer of 50% Dy and 50% La", "family": "dipole layers between amorphous silica and largely crystalline hafnia", "design": {"dopant": "La", "codopant": "Dy", "share": 50}, "added_cations_1e14_per_cm2": {"Dy": 3.63, "La": 3.63}, "method": "Learned potentials made this structure. NEP89 quenched the two films, and PET-MAD relaxed them, and then, with every mass set to 25 u, melted the middle of the stack at 5000 K, held it at 3200 K for 4.5 ps, cooled it to 1400 K in 9 ps and then to 100 K, and relaxed it. r²SCAN in our DFT code at 500 eV (PAW, Γ point, dipole correction) then relaxed it for up to 12 steps, towards 0.12 eV/Å. Atoms tagged 0 stayed where the potentials put them, and those tagged 2 moved as one body. The undoped stacks' and crystalline oxides' values were calculated beforehand in our DFT code, with the same PAW files. A threshold shift is the vacuum step of a blank, which is the same stack with a layer of HfO₂, less this stack's. The learned potential is poor for open 4f shells, so it melted Y in place of Dy, and only the DFT relaxation tells the two apart. There Dy is trivalent, with its 4f electrons held in the core, so their levels are left out of the gap.", "check_against_measurements": "This method missed its check: for six elements, differences between mean shifts were 0.32 V off, where 0.25 was allowed and predicting no change gives 0.44. That supports a large change's direction, and not its size. The other quantities are unchecked. Measured with Dy alone, in other stacks: about −0.25 V from a 1 nm cap, of which an unknown share reached the interface (Van Elshocht et al., Journal of Vacuum Science and Technology B 27, 209, 2009).", "limits": "There is no silicon channel, gate metal or fixed charge, and the layer was put at the interface by hand. The potentials have no explicit long-range electrostatics. PET-MAD's energies favour large dipoles more than r²SCAN's do, so it probably exaggerates differences between layers. The slab's free faces can set its gap. The melt's height is fixed by an assumed volume for each oxide, which the added thickness mostly repeats.", "note": "This is one small glass. Its step scatters from glass to glass by 0.6 to 1.2 V, depending on the layer, so only the mean of many is a prediction. A state's shares are as our DFT code divides it among the atoms, and another division would give other shares.", "caution": "Some of these results are doubtful; see the notes after them.", "zero_of_the_shifts": "The blank only adds HfO₂ to HfO₂, which should shift nothing, yet its vacuum step lies 0.26 ± 0.05 V from that of the stack with no layer, for an unknown cause. So the zero of these shifts is unsure by about that much, and those from the blank were mostly more negative than the measured ones.", "threshold_shift_of_all_cells_V": {"mean": -0.479, "standard_error": 0.073, "cells": 128, "mean_from_the_stack_with_no_layer": -0.215}, "r2SCAN": {"vacuum_step_hafnia_less_silica_eV": -1.86, "slab_gap_eV": 3.548, "highest_filled_state_shares": {"O": 0.95, "Si": 0.03, "Hf": 0.0, "La": 0.0, "Dy": 0.02}, "lowest_empty_state_shares": {"O": 0.51, "Si": 0.0, "Hf": 0.44, "La": 0.04, "Dy": 0.01}, "threshold_shift_V": 0.242, "largest_force_left_eV_per_angstrom": 0.088, "dopants": {"Dy": {"effective_coordination_number": 5.02, "oxygen_bond_angstrom": 2.221, "share_of_its_oxygens_on_Si": 0.6, "share_of_its_oxygens_on_Hf": 0.33}, "La": {"effective_coordination_number": 5.82, "oxygen_bond_angstrom": 2.473, "share_of_its_oxygens_on_Si": 0.19, "share_of_its_oxygens_on_Hf": 0.81}}, "Si_O_Si_bridges": 43, "oxygens_on_one_Si": 10, "O_O_bonds": 0}, "structure_from_the_learned_potentials": {"cell_angstrom": [10.5, 10.5, 29.0], "elements": "O O O O Si O Si O O O O O Si O O Si Si Si O Si Si O O O Si O Si O O Si O O O Si O O O O O Si Si O O Si O O O O O Si Si O O O O O O Si Si O Si O O O Si Si O O Si O O Si O O Hf Hf O O O O O O O O O Hf Hf O Hf O Hf Hf Hf Hf O O Hf O Hf O O O O O O O O Hf Hf O Hf Hf Hf O O O Hf O O O O O O Hf O Hf O O O O O O Hf Hf O O O Hf O O O O Hf Hf La O Dy O O O O Dy La O O O O Dy O La La O O Dy", "tags": "10110000110111101011100100001110110111110001000101110100000011100101001011211212112221121211122221221211121222221122222121121111121221211112221211111111111111111111", "positions_angstrom": [[2.838, 7.345, 10.441], [8.443, 6.073, 7.743], [5.266, 6.247, 10.2], [6.63, 9.758, 9.717], [9.724, 2.888, 8.224], [2.887, 0.908, 7.929], [4.263, 3.494, 6.896], [10.034, 6.24, 5.733], [0.933, 9.239, 9.929], [0.372, 0.658, 11.589], [4.219, 4.968, 6.23], [9.73, 6.619, 10.184], [3.54, 1.799, 9.159], [4.648, 3.248, 11.686], [9.385, 6.218, 12.842], [7.697, 0.242, 5.754], [9.602, 1.608, 11.049], [8.454, 5.959, 6.11], [7.149, 2.37, 13.128], [3.142, 3.539, 11.271], [4.043, 6.966, 14.298], [3.634, 6.554, 8.091], [2.22, 6.694, 5.927], [5.953, 0.219, 12.142], [1.938, 1.7, 6.842], [7.77, 4.581, 5.519], [6.352, 8.117, 6.013], [4.83, 7.526, 5.869], [7.666, 5.053, 10.052], [5.46, 10.399, 10.61], [8.344, 0.71, 11.461], [3.028, 2.708, 6.14], [8.921, 8.879, 8.959], [8.971, 5.562, 9.196], [8.655, 2.882, 7.037], [9.434, 1.884, 9.477], [4.584, 5.464, 14.544], [4.084, 7.586, 12.771], [2.571, 2.234, 10.387], [7.353, 0.839, 12.73], [7.491, 9.409, 8.397], [9.236, 10.458, 5.31], [0.541, 7.594, 7.828], [0.59, 9.546, 11.462], [6.641, 9.567, 5.281], [3.904, 3.24, 8.489], [10.012, 4.357, 8.859], [4.192, 9.452, 10.884], [6.643, 8.289, 7.596], [3.706, 6.18, 9.7], [6.631, 5.934, 11.025], [1.967, 9.123, 12.297], [7.672, 0.173, 7.388], [9.837, 8.653, 11.929], [0.144, 10.117, 7.595], [0.609, 8.67, 5.426], [5.844, 3.1, 6.725], [0.024, 8.908, 8.676], [0.727, 7.261, 6.227], [7.322, 1.73, 5.202], [9.111, 7.202, 11.617], [9.777, 2.909, 11.988], [2.995, 4.858, 10.296], [1.306, 0.767, 5.67], [0.179, 10.134, 5.965], [3.305, 8.338, 11.593], [0.671, 2.4, 7.643], [6.517, 5.157, 12.427], [3.73, 6.478, 6.494], [7.495, 7.1, 5.468], [4.885, 1.1, 9.704], [7.357, 3.101, 6.108], [7.603, 3.806, 18.218], [2.013, 5.666, 19.819], [7.272, 7.312, 23.37], [0.85, 3.857, 19.624], [2.392, 4.893, 16.679], [8.42, 2.062, 23.798], [10.057, 3.87, 14.8], [8.746, 3.813, 21.985], [10.49, 8.605, 15.513], [10.008, 9.035, 20.117], [3.17, 5.558, 23.796], [0.772, 3.809, 21.792], [0.733, 9.061, 23.751], [0.748, 0.194, 19.503], [9.336, 10.37, 15.536], [8.421, 9.06, 23.798], [6.045, 4.012, 19.542], [6.021, 3.814, 21.786], [3.366, 9.089, 18.168], [8.72, 3.54, 16.356], [0.953, 7.359, 19.66], [7.272, 3.812, 23.372], [3.176, 9.066, 23.794], [5.98, 9.063, 23.739], [4.612, 9.064, 22.265], [10.04, 7.22, 18.188], [9.864, 9.062, 22.276], [3.175, 2.062, 23.794], [2.171, 7.39, 17.871], [3.492, 3.812, 21.977], [7.426, 7.182, 18.172], [0.557, 0.638, 14.61], [2.05, 9.031, 19.799], [3.496, 7.313, 21.985], [10.231, 4.15, 17.935], [4.611, 2.064, 22.265], [7.275, 0.311, 23.371], [0.731, 2.064, 23.753], [9.863, 2.063, 22.277], [2.025, 3.811, 23.375], [5.893, 0.158, 19.664], [8.712, 1.613, 16.218], [8.744, 7.315, 21.98], [5.975, 5.563, 23.742], [2.025, 7.312, 23.376], [6.022, 7.311, 21.784], [0.774, 7.315, 21.791], [4.768, 5.602, 20.11], [3.495, 0.315, 21.978], [4.72, 7.294, 18.088], [3.289, 9.69, 16.248], [2.03, 0.312, 23.377], [2.42, 0.545, 18.454], [6.049, 7.28, 19.657], [7.34, 9.335, 19.582], [10.488, 2.026, 20.066], [5.323, 2.107, 19.927], [0.728, 5.566, 23.743], [5.134, 0.072, 17.848], [8.418, 5.565, 23.795], [4.609, 5.562, 22.267], [3.316, 5.546, 18.269], [5.979, 2.065, 23.738], [4.746, 9.07, 20.081], [7.266, 5.594, 20.044], [8.745, 5.563, 18.61], [10.138, 10.308, 17.818], [8.748, 0.312, 21.986], [0.774, 0.311, 21.796], [6.023, 0.311, 21.785], [8.793, 8.856, 18.262], [9.859, 5.565, 22.271], [5.706, 10.172, 15.518], [7.827, 9.399, 16.573], [1.816, 9.312, 14.752], [5.006, 4.36, 17.814], [2.303, 3.628, 12.66], [10.05, 5.544, 20.186], [5.176, 7.878, 15.082], [8.41, 4.303, 13.161], [6.345, 6.08, 16.173], [2.617, 3.431, 18.917], [7.86, 10.465, 14.022], [4.682, 1.809, 15.2], [7.493, 7.324, 11.315], [0.77, 2.539, 13.564], [7.179, 4.108, 15.124], [3.633, 2.196, 17.273], [0.627, 6.19, 15.98], [8.705, 5.69, 16.512], [2.5, 7.196, 14.746], [5.245, 3.477, 13.698]]}, "structure_after_r2SCAN": {"cell_angstrom": [10.5, 10.5, 29.0], "elements": "O O O O Si O Si O O O O O Si O O Si Si Si O Si Si O O O Si O Si O O Si O O O Si O O O O O Si Si O O Si O O O O O Si Si O O O O O O Si Si O Si O O O Si Si O O Si O O Si O O Hf Hf O O O O O O O O O Hf Hf O Hf O Hf Hf Hf Hf O O Hf O Hf O O O O O O O O Hf Hf O Hf Hf Hf O O O Hf O O O O O O Hf O Hf O O O O O O Hf Hf O O O Hf O O O O Hf Hf La O Dy O O O O Dy La O O O O Dy O La La O O Dy", "tags": "10110000110111101011100100001110110111110001000101110100000011100101001011211212112221121211122221221211121222221122222121121111121221211112221211111111111111111111", "positions_angstrom": [[2.754, 7.369, 10.393], [8.443, 6.073, 7.743], [5.225, 6.32, 10.17], [6.63, 9.759, 9.716], [9.724, 2.888, 8.224], [2.887, 0.908, 7.929], [4.263, 3.494, 6.896], [10.034, 6.24, 5.733], [0.936, 9.29, 9.907], [0.304, 0.714, 11.57], [4.219, 4.968, 6.23], [9.728, 6.638, 10.171], [3.542, 1.802, 9.144], [4.678, 3.305, 11.57], [9.352, 6.267, 12.82], [7.697, 0.242, 5.754], [9.539, 1.663, 11.048], [8.454, 5.959, 6.11], [6.995, 2.473, 13.056], [3.153, 3.552, 11.224], [3.846, 7.118, 14.199], [3.634, 6.554, 8.091], [2.22, 6.694, 5.927], [5.854, 0.259, 12.097], [1.938, 1.7, 6.842], [7.77, 4.581, 5.519], [6.352, 8.117, 6.013], [4.83, 7.526, 5.869], [7.652, 5.096, 10.073], [5.43, 10.412, 10.552], [8.264, 0.794, 11.459], [3.028, 2.708, 6.14], [8.921, 8.883, 8.964], [8.97, 5.566, 9.196], [8.655, 2.882, 7.037], [9.399, 1.9, 9.471], [4.37, 5.61, 14.448], [4.021, 7.658, 12.663], [2.57, 2.233, 10.374], [7.223, 0.942, 12.68], [7.491, 9.409, 8.397], [9.236, 10.458, 5.31], [0.541, 7.594, 7.828], [0.547, 9.615, 11.418], [6.641, 9.567, 5.281], [3.904, 3.24, 8.489], [10.012, 4.357, 8.859], [4.134, 9.482, 10.756], [6.643, 8.289, 7.596], [3.661, 6.207, 9.69], [6.589, 6.02, 10.988], [1.935, 9.227, 12.236], [7.672, 0.173, 7.388], [9.819, 8.699, 11.894], [0.144, 10.117, 7.595], [0.609, 8.67, 5.426], [5.844, 3.1, 6.725], [0.024, 8.908, 8.676], [0.727, 7.261, 6.227], [7.322, 1.73, 5.202], [9.092, 7.245, 11.585], [9.706, 2.985, 11.966], [2.95, 4.882, 10.278], [1.306, 0.767, 5.67], [0.179, 10.134, 5.965], [3.232, 8.407, 11.498], [0.671, 2.4, 7.643], [6.414, 5.288, 12.404], [3.73, 6.478, 6.494], [7.495, 7.1, 5.468], [4.908, 1.128, 9.646], [7.357, 3.101, 6.108], [7.33, 4.069, 18.099], [1.725, 5.954, 19.704], [6.956, 7.609, 23.232], [0.589, 4.137, 19.507], [2.13, 5.162, 16.562], [8.104, 2.359, 23.66], [9.89, 4.034, 14.753], [8.43, 4.11, 21.847], [10.298, 8.814, 15.402], [9.701, 9.323, 19.989], [2.854, 5.856, 23.657], [0.456, 4.106, 21.654], [0.417, 9.358, 23.612], [0.459, 0.478, 19.36], [9.159, 10.584, 15.506], [8.105, 9.357, 23.66], [5.766, 4.301, 19.418], [5.705, 4.111, 21.647], [3.084, 9.362, 18.064], [8.513, 3.735, 16.287], [0.667, 7.641, 19.526], [6.956, 4.109, 23.233], [2.86, 9.363, 23.656], [5.664, 9.36, 23.601], [4.296, 9.361, 22.127], [9.757, 7.476, 18.058], [9.548, 9.36, 22.138], [2.859, 2.36, 23.656], [1.896, 7.668, 17.769], [3.176, 4.109, 21.839], [7.153, 7.417, 18.039], [0.38, 0.864, 14.586], [1.743, 9.326, 19.682], [3.18, 7.61, 21.847], [9.97, 4.4, 17.827], [4.295, 2.361, 22.126], [6.959, 0.608, 23.233], [0.415, 2.361, 23.615], [9.547, 2.36, 22.139], [1.709, 4.108, 23.237], [5.631, 0.428, 19.539], [8.47, 1.82, 16.161], [8.428, 7.612, 21.842], [5.659, 5.86, 23.604], [1.709, 7.609, 23.237], [5.706, 7.608, 21.645], [0.458, 7.612, 21.653], [4.474, 5.881, 19.98], [3.179, 0.612, 21.84], [4.44, 7.595, 17.986], [3.056, 9.91, 16.136], [1.714, 0.609, 23.238], [2.127, 0.829, 18.314], [5.767, 7.567, 19.52], [7.015, 9.525, 19.495], [10.192, 2.311, 19.928], [5.04, 2.388, 19.756], [0.412, 5.864, 23.605], [4.877, 0.343, 17.732], [8.102, 5.862, 23.656], [4.293, 5.859, 22.129], [3.03, 5.842, 18.145], [5.663, 2.362, 23.6], [4.431, 9.389, 19.952], [6.985, 5.877, 19.923], [8.474, 5.816, 18.489], [9.87, 10.527, 17.686], [8.432, 0.609, 21.847], [0.458, 0.608, 21.657], [5.707, 0.608, 21.647], [8.498, 9.081, 18.182], [9.543, 5.862, 22.132], [5.494, 10.363, 15.425], [7.584, 9.649, 16.501], [1.626, 9.51, 14.634], [4.758, 4.676, 17.684], [2.377, 3.616, 12.658], [9.764, 5.821, 20.057], [4.941, 8.045, 15.014], [8.271, 4.372, 13.092], [6.113, 6.236, 16.057], [2.358, 3.732, 18.803], [7.709, 10.604, 13.99], [4.49, 2.003, 15.138], [7.482, 7.389, 11.267], [0.678, 2.74, 13.562], [6.995, 4.252, 15.019], [3.443, 2.457, 17.194], [0.337, 6.416, 15.799], [8.47, 5.907, 16.376], [2.293, 7.39, 14.578], [5.086, 3.617, 13.63]]}, "notes_on_the_results": {"known_limit": "Where our DFT code holds a lanthanide's 4f shell in the core, it uses pslibrary's PAW files with an added f projector. That projector was set by agreement with VASP, so a repeat in VASP isn't wholly independent. "}, "run_times": ["melt and quench of 2 cells with the learned potential PET-MAD, 64 runs (164 atoms): 2,774 to 5,912 s each on 4 vCPUs (AMD EPYC, Intel Xeon).", "r²SCAN relaxation in our DFT code, 128 runs (164 atoms): 111 to 2,070 s each on 16 vCPUs (AMD EPYC, Intel Xeon).", "HSE06 single point in our DFT code, 4 runs (164 atoms): 469 to 1,177 s each on 16 vCPUs (AMD EPYC, Intel Xeon)."]}